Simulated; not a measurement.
{"material": "amorphous Si₉₃B₇ oxynitride with 79% N", "family": "silicate glasses and oxynitrides", "design": {"base": "Si", "second": "B", "second_percent": 7, "third": null, "third_percent": 0, "fourth": null, "fourth_percent": 0, "nitrogen": 79}, "nominal_atomic_percent": {"B": 2.91, "N": 46.2, "O": 12.28, "Si": 38.61}, "method": "The learned potential PET-MAD-S 1.6 cooled 6 melts of about 100 atoms (starting temperature 3700 to 4300 K) at 100 to 120 K/ps, with its pressure corrected to DFT's, to 45% of their starting temperature, and then to 300 K in a few ps. r²SCAN+rVV10 then relaxed each glass's atoms and volume at 0 K. Springs kept the hot anions from pairing. So fast a quench leaves more disorder than a real glass has, and the composition may really crystallise or unmix. VASP then calculated the cells in r²SCAN+rVV10 at one k-point, without spin. A cell counts as relaxed if no force is over 0.15 eV/Å. A learned potential proposes how the ions follow a strain or a field, and directions in which it slides are pinned. That can leave one cell's modulus a fifth too high. The moduli are Voigt's averages, an upper bound. Neighbours are counted within 1.32 times the cation's usual distance to its three nearest anions, and their means are over the cations. The mean bond length averages each kind of bond's median. The formation energy is from the elements' crystals and molecules, whose runs had their own cutoff and k-meshes, with no correction. The electrons' responses are plain r²SCAN's. The spectrum is of independent electrons on a finer mesh, with the empty bands raised by HSE06's shift. Tauc's line is fitted where α is 30,000 to 200,000 per cm, and no gap is given where it ends well below the cells' lowest transitions. The index is at 633 nm, from ε∞ in a finite field, with that spectrum's dispersion.", "check_against_measurements": {"summary": "Against measurements on dense films and bulk glasses of oxides and oxynitrides, this method's mean error, and its root-mean-square error in a change, were: density 1% low and 5% (45 cases); Young's modulus 18% low and 21% (29 cases); index 1% high and 3% (34 cases); dielectric constant κ 3% low and 37% (76 cases); Tauc gap 13% low and 23% (31 cases, and 1 with no value). Over amorphous materials of all sorts, they were 1% high and 2% for 50 bond lengths, and 1% high and 13% for 53 coordination numbers. No formation energy or thermal conductivity was compared.", "properties": {"density": {"bar": "met", "least_change_taken_as_resolved": "12%"}, "Young's modulus": {"bar": "missed, with an error in a change of 21% (23% among films), against a bar of 11% and 64% for predicting no change", "least_change_taken_as_resolved": "26%"}, "refractive index": {"bar": "missed, with an error in a change of 4.1% among films, against a bar of 3.5% and 19% for predicting no change", "least_change_taken_as_resolved": "7%"}, "dielectric constant κ": {"bar": "missed, with an error in a change of 37% (45% among films), against a bar of 15% and 90% for predicting no change", "least_change_taken_as_resolved": "57%"}, "Tauc gap": {"bar": "missed, with an error in a change of 23%, against a bar of 9% and 39% for predicting no change", "least_change_taken_as_resolved": "26%"}, "mean bond length": {"bar": "missed, with an error in a change of 2.7% among films, against a bar of 2% and 22% for predicting no change", "least_change_taken_as_resolved": "4%"}, "mean coordination number": {"bar": "missed, with an error in a change of 13% (15% among films), against a bar of 10% and 69% for predicting no change", "least_change_taken_as_resolved": "17%"}}}, "density_g_per_cm3": {"mean": 2.901, "standard_error": 0.02, "cells": 6}, "youngs_modulus_gpa": {"mean": 211.687, "standard_error": 4.191, "cells": 6}, "refractive_index": {"mean": 1.927, "standard_error": 0.009, "cells": 4}, "static_dielectric_constant": {"mean": 7.528, "standard_error": 0.176, "cells": 4}, "tauc_gap_ev": {"mean": 4.733, "standard_error": 0.113, "cells": 4}, "mean_coordination": {"mean": 3.944, "standard_error": 0.015, "cells": 6}, "mean_bond_length_angstrom": {"mean": 1.708, "standard_error": 0.001, "cells": 6}, "formation_energy_ev_per_atom": {"mean": -1.369, "standard_error": 0.006, "cells": 6}, "reuss_lower_bound_on_youngs_modulus_gpa": 204.556, "neighbours": {"B": {"N": {"number": 2.944, "median_distance_angstrom": 1.452}, "O": {"number": 0.056, "median_distance_angstrom": 1.515}}, "N": {"B": {"number": 0.191, "median_distance_angstrom": 1.452}, "Si": {"number": 2.795, "median_distance_angstrom": 1.739}}, "O": {"Si": {"number": 2.095, "median_distance_angstrom": 1.639}}, "Si": {"N": {"number": 3.349, "median_distance_angstrom": 1.739}, "O": {"number": 0.668, "median_distance_angstrom": 1.639}}}, "spectrum": {"note": "Near and below the gap it includes the defect states that so fast a quench leaves.", "photon_energy_ev": [3.7, 4.2, 4.7, 5.2, 5.7, 6.2, 6.7, 7.2, 7.7], "epsilon_2": [0.003, 0.038, 0.059, 0.162, 0.403, 0.763, 1.222, 1.676, 2.282]}, "notes_on_the_results": {"remarks": ["HSE06's highest filled and lowest empty levels at Γ, which may be a defect's, lie 3.75, 4.28, 4.21, 4.62 eV apart in the cells. It puts the six levels on each side of the gap 0.93 eV further apart, on average, than r²SCAN does.", "Tauc's line is fitted to the cells' mean r²SCAN spectrum of independent electrons, raised by that much, where α is 30,000 to 200,000 cm⁻¹. α first reaches 10,000 cm⁻¹ at 4.95 eV and 100,000 cm⁻¹ at 6.20 eV.", "The cells' own indices are 1.929, 1.902, 1.932, 1.946, and those cells' mean density is 2.888 g/cm³."]}, "run_times": ["melt and quench on the learned potential PET-MAD-S 1.6 (with VASP's single points, to correct its pressure), 6 runs (99 to 101 atoms): 4,645 to 6,589 s each on 4 vCPUs (AMD EPYC, Intel Xeon).", "r²SCAN+rVV10 relaxation in VASP, 6 runs (99 to 101 atoms): 243 to 451 s each on 16 vCPUs (AMD EPYC, Intel Xeon).", "r²SCAN response to a field in VASP, 4 runs (99 to 101 atoms): 443 to 979 s each on 16 vCPUs (AMD EPYC, Intel Xeon).", "r²SCAN+rVV10 force constants in VASP, 4 runs (99 to 101 atoms): 462 to 983 s each on 16 vCPUs (AMD EPYC, Intel Xeon).", "r²SCAN+rVV10 elastic constants in VASP, 6 runs (99 to 101 atoms): 533 to 922 s each on 16 vCPUs (AMD EPYC, Intel Xeon).", "HSE06 levels in VASP, 4 runs (99 to 101 atoms): 79 to 141 s each on 16 vCPUs (AMD EPYC, Intel Xeon).", "r²SCAN optical spectrum in VASP, 4 runs (99 to 101 atoms): 405 to 580 s each on 16 vCPUs (AMD EPYC, Intel Xeon)."]}